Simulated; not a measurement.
{"formula": "MnRh6Sn", "space_group": "P4/mmm", "property": "Mössbauer parameters", "of": {"nucleus": "119Sn"}, "method": {"name": "r²SCAN", "program": "dft", "known_error": "In our tests its isomer shifts missed 27 measured ones by 0.12 mm/s on average, and its splittings were typically a quarter off, and too large for tin(II)."}, "notes": ["The parameters are for atoms at rest. Velocities are for the γ ray of 23.87 keV. The splitting has the sign of eQVzz, for the excited level's tabulated quadrupole moment Q of −132 mb (Stone, IAEA, INDC(NDS)-0833, 2021).", "The hyperfine field rests on the calculated magnetic order, leaves out its orbital and dipolar parts, and isn't given as a value. At Sb in Pd₂MnSb it was 15% too large (Phys. Rev. C 13, OSTI 7362589).", "The isomer shift is against CaSnO₃ or SnO₂, from the density at the nucleus by a straight line that is fitted to the measured shifts of 27 sites. How well it ranks similar crystals hasn't been tested.", "Spin–orbit coupling is left out, which can move the gradients at and beside Sn. In our tests it moved some heavy elements' by next to nothing, and Bi's in Bi₂Se₃ by over half.", "The gradients are those of the magnetic state, whose order, uneven filling of the orbitals or slight distortion can give a site a gradient or an asymmetry that the structure's symmetry forbids.", "Where the asymmetry is near 1, the signs and Vzz's axis say little.", "The remaining notes are on the crystal's structure and ground state.", "r²SCAN can give a metal moments that are too large, or that the real one lacks, and can choose the wrong order."], "structure": {"cell": {"a": 3.872, "c": 7.674}, "sites": [["Mn", "1a", 0, 0, 0], ["Rh", "1c", 0.5, 0.5, 0], ["Rh", "1d", 0.5, 0.5, 0.5], ["Rh", "4i", 0, 0.5, 0.2394], ["Sn", "1b", 0, 0, 0.5]], "relaxed_in": "r²SCAN", "starting_structure": "a calculated one from the Alexandria database"}, "values": {"sites": {"Sn": {"isomer_shift_mm_per_s": 1.3, "quadrupole_splitting_mm_per_s": -0.04, "Vzz_1e21_V_per_m2": 0.38, "asymmetry": 0.95, "Vzz_axis": "along c", "contact_hyperfine_field_T": null}}}, "ground_state": {"method": "r²SCAN", "program": "dft", "energy_above_hull_meV_per_atom": 65, "magnetic_order": "antiferromagnetic"}, "notes_on_the_results": {"notes": ["At Sn the calculation gives a contact hyperfine field of zero.", "By Löwdin's projections, Sn's valence shell holds 1.30 s and 2.70 p electrons, of which the p orbital along the axis of Vzz holds 0.92 electrons, and the two across it 0.89 each on average. These counts move charge from anions to cations, so they compare only between sites with like neighbours, and to about 0.03 electron. In our tests an imbalance of under 0.2 electron followed the gradient poorly. In a few test crystals an s electron was worth about +3.6 mm/s of shift, and a p electron −0.4."]}, "run_times": {"this_property": ["r²SCAN single point with electric field gradients, 2 runs (16 atoms, spin-polarised): 41 s (400 k-points) and 59 s (792 k-points) on 16 vCPUs (AMD EPYC).", "r²SCAN single point (16 atoms, 400 k-points, spin-polarised): 46 s on 16 vCPUs (AMD EPYC).", "Together these used 39 vCPU-minutes."]}}